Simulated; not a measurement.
{"step": "(CH3)2NNH2* → CH3N(CH2)NH2* + H*", "covered_by": "(EtCp)*, 3 in the cell, or 1.9 a nm²", "abbreviations": {"EtCp": "ethylcyclopentadienyl, C7H9"}, "face": "Rh(111)", "about": "Part of a network of reactions for the thermal atomic layer deposition of Rh on itself. The slab was cut from the crystal at rev-vdW-DF2's lattice (a = 3.811 Å), and is 6.6 Å thick, with its lowest 50% of atoms held. In rev-vdW-DF2's tests of this slab with Cl, CO and an adatom, a finer k-mesh than the energies' moved an energy of adsorption by up to 0.01 eV (0.6%), a wider cell (where the site was the same) by 0.04 eV (2.1%), and more held layers by 0.06 eV (3.0%), where the percentages are of those energies' mean size. The clean slab has no moment in rev-vdW-DF2, but r²SCAN+rVV10 has a magnetic state that is 3 meV an atom lower, which isn't used.", "method": "Plane-wave PAW DFT in our DFT code. rev-vdW-DF2 made the structures and vibrations, from starts that learned potentials proposed, and r²SCAN+rVV10, optB88-vdW and RPBE are single points on those structures. optB88-vdW is close kin to rev-vdW-DF2, so their agreement shows little. RPBE has no dispersion, so it binds large fragments too weakly, to the slab and to each other. A star marks what is adsorbed. Energies are electronic, with no zero-point energy unless they say so. PET-MAD ran with D3 dispersion. The slab is Rh100, with its lowest 50 atoms held, in a cell of 1.57 nm² by 25 Å, with a dipole correction. Its k-mesh is 2×2 shifted for structures and 3×3 for energies, which are extrapolated from a Gaussian smearing of 0.2 eV. Each energy had a search for lower electronic states. rev-vdW-DF2's also tested for a magnet, and the other methods have spin only where it found one. In a bond or a structure the slab's atoms are marked (s) and the layer's (l), and z is from the slab's highest atom under the layer alone. Atoms count as bonded within 1.22 times the sum of their covalent radii plus 0.1 Å, and hollows of different stacking aren't told apart. Wavenumbers are with the slab held still, so by the reduced mass the stretch of a bond to one of its atoms is too low, by up to about half where that atom is much the lighter. The layer is held still too, so the stretch of a heavy atom's bond to one of its light atoms can be several times too low. The layer's copies are spectators, and whatever the equation names is added to them. Every structure has that same count, which stay whole on the slab but are arranged anew, and its energy is taken against the layer alone, as its own search arranged it, which needn't be the lowest way. What is added can squeeze the spectators into the rest of a small cell, which can cost more than on a wide face at this coverage. Only a metal atom that is added, bare or in a complex, may bond to spectators, and not if one of its ligands is their like. Any other bond to one counts as another species, and so as another step. Whether such a layer would form, or last at a process's temperature, isn't tested here. Each reactant and product is at its lowest found, in a cell of its own with the whole layer.", "the_layer_alone_in_rev-vdW-DF2": {"copies_by_their_bonds": {"C to 1 Rh (×5)": 3}}, "search": "The learned potential PET-MAD began 18 scans and 40 guesses with the bonds half made, tried tops in 64 further arrangements of the spectators, and refined the lowest. DFT tried 3 of its lowest paths, and a lower one may exist. Moves between sites, of the spectators too, are taken to be faster than the step.", "known_errors": ["Against 15 barriers of small molecules on Ru, Rh, Ir and NiAl, derived from measurements (three are those of functionals that match molecular beams, one of them RPBE), the mean absolute error was 0.41 eV (46% of the mean size) in rev-vdW-DF2, 0.50 (55%) in r²SCAN+rVV10, 0.35 (39%) in optB88-vdW and 0.16 (18%) in RPBE. On average rev-vdW-DF2 put the 7 from the gas 0.56 eV (77%) too low, the 5 splittings on the surface 0.29 eV (31%) too low and the 3 recombinations 0.28 eV (22%) too high. In rev-vdW-DF2, 29 differences between them of over 0.2 eV (0.87 on average) were 58% off, and 86% had the right sign. So rev-vdW-DF2 missed our pass mark (0.2 eV and 25%, with differences under 50% off and 85% right in sign). RPBE met it. Trends between faces are barely tested. No measured case had a halogen, a precursor or a large ligand, or was on Mo or a silicide.", "That check is of clean faces. Among spectators only two values were checked, water's binding among O on Ru and CO's barrier to burning among O on Rh (with 0.44 of a layer, against the measured 0.5), and the mean absolute error was 0.18 eV (20% of the mean size) in rev-vdW-DF2, 0.33 (37%) in r²SCAN+rVV10, 0.18 (21%) in optB88-vdW and 0.27 (30%) in RPBE. These are too few for a pass.", "A lower arrangement may exist. A fragment that is no step's reactant has seldom had such a start.", "Of 161 random states and tops on covered faces, a search twice as long from another seed found one lower by over 0.1 eV for 29 (18%), by 1.12 eV at most, and only a higher one for 25. It found one for 1 of the 2 that had none.", "In 14 random cases with no spin in the narrower cells, VASP's r²SCAN+rVV10 gave the saddles' heights over their two ends within 0.008 eV of this program's on average (1.0% of their mean size), and 0.04 eV at worst."], "outcome": "The top is a saddle that was converged on DFT's forces, with a negative curvature along its mode. DFT relaxations from its two sides gave the structures before and after it. Those could stop at 0.05 eV/Å, so either may be a shelf and no true minimum.", "top_above_the_reactants_eV": {"covered": {"rev-vdW-DF2": 0.75, "r²SCAN+rVV10": 0.73, "optB88-vdW": 0.82, "RPBE": 1.06, "range": "0.33 eV, 39% of their mean size (0.09 eV without RPBE)"}, "clean": {"rev-vdW-DF2": 0.7, "r²SCAN+rVV10": 0.67, "optB88-vdW": 0.81, "RPBE": 0.85}}, "top_above_the_free_molecule_eV": {"covered": {"rev-vdW-DF2": -0.43, "r²SCAN+rVV10": -0.63, "optB88-vdW": -0.43, "RPBE": 1.07, "range": "1.70 eV, 266% of their mean size (0.20 eV without RPBE)", "signs": "differ, but only by RPBE's"}, "clean": {"rev-vdW-DF2": -1.01, "r²SCAN+rVV10": -1.32, "optB88-vdW": -0.92, "RPBE": 0.49}}, "rise_of_the_top_from_the_clean_face_eV": {"rev-vdW-DF2": 0.58, "r²SCAN+rVV10": 0.68, "optB88-vdW": 0.48, "RPBE": 0.58, "range": "0.20 eV, 34% of their mean size (0.20 eV without RPBE)", "signs": "agree"}, "rates": {"about": "By transition-state theory, at kT/h over the highest in free energy of the top and the two sides, with no tunnelling, diffusion or count of equivalent paths. Where two fragments meet, a constant is per site, and is to be multiplied by both coverages. The adsorbate's atoms vibrate harmonically on a rigid slab, with imaginary modes and those under 50 cm⁻¹ raised to that, which understates the entropy of what is loosely bound. They leave out the layer's own vibrations and the entropy of its arrangements. The products apart have no energy here, so no rise to them is counted.", "°C": [200, 300, 400], "forward": {"rev-vdW-DF2_zero_point_change_to_the_top_eV": -0.16, "rev-vdW-DF2_prefactor_over_the_top_at_300_°C_per_s": "7.0e+12", "log10_rate_constant_per_s": {"rev-vdW-DF2": [6.4, 7.6, 8.4], "r²SCAN+rVV10": [6.7, 7.8, 8.6], "optB88-vdW": [5.7, 7.0, 7.9], "RPBE": [3.1, 4.9, 6.1], "range": [3.6, 2.9, 2.5], "range_without_RPBE": [1.0, 0.8, 0.7]}}, "from_the_gas": {"about": "Of an ideal gas that is trapped at every collision, and then either leaves or takes this step, on 15 sites a nm². It assumes a free way to where the path begins, which may be a ready hole in the layer, so the real chance may be orders of magnitude lower.", "collisions_per_site_and_s_at_10_Pa": [10000.0, 9500.0, 8700.0], "log10_chance_per_collision_if_the_way_in_is_free": {"rev-vdW-DF2": [-0.2, -0.6, -1.1], "r²SCAN+rVV10": [0.0, 0.0, -0.1], "optB88-vdW": [-0.2, -0.6, -1.1], "RPBE": [-15.6, -13.7, -12.3], "range": [15.6, 13.7, 12.2], "range_without_RPBE": [0.2, 0.6, 1.0]}}}, "in_rev-vdW-DF2": {"apart": {"(CH3)2NNH2*": "N to 1 Rh (×2)", "H*": "H to 3 Rh"}, "along_the_path": {"before": {"eV_against_the_top_on_the_structures_mesh": -0.69, "parting_C1–H3_Å": 1.12, "bonded": "N to 1 Rh"}, "top": {"eV_against_the_top_on_the_structures_mesh": 0.0, "parting_C1–H3_Å": 1.54, "bonded": "C to 1 Rh; H to 1 Rh; N to 1 Rh"}, "after": {"eV_against_the_top_on_the_structures_mesh": -0.66, "parting_C1–H3_Å": 2.53, "bonded": "C to 1 Rh; H to 3 Rh; N to 1 Rh"}}, "at_the_top": {"bonds_to_the_slab_Å": {"C1–Rh(s)": [2.33], "H3–Rh(s)": [1.65], "N10–Rh(s)": [2.15]}, "own_bonds_Å": {"C1–N5": 1.43, "N5–C6": 1.45, "N5–N10": 1.45}, "bader_charge_e": 0.14, "bader_charges_e": {"C1": 0.23, "N5": -0.68, "C6": 0.31, "N10": -0.65}, "work_function_eV": {"the_layer_alone": 3.77, "with_it": 3.48}, "wavenumbers_cm-1": "956i 77 93 140 162 234 278 349 394 415 461 561 613 719 802 961 1004 1084 1091 1114 1122 1243 1352 1376 1392 1411 1422 1558 1754 2676 2941 2964 3025 3038 3281 3372", "to_the_nearest_spectators_Å": ["H2–H(l) 1.92", "H7–H(l) 2.37", "H12–C(l) 2.61"], "structure_Å": "C1 0.00 0.00 2.21; H2 -0.07 -0.88 2.86; H3 0.87 -0.72 1.16; H4 -0.99 0.46 2.10; N5 0.93 0.92 2.79; C6 2.25 0.39 3.04; H7 2.77 0.13 2.08; H8 2.86 1.12 3.59; H9 2.15 -0.52 3.65; N10 1.01 2.12 1.99; H11 1.74 2.72 2.40; H12 0.11 2.61 2.09; Rh(s) -0.11 -0.29 -0.10; Rh(s) 1.26 2.04 -0.15; H(l) 0.09 -2.70 2.25; H(l) 5.00 -0.58 2.45; C(l) -1.82 3.94 3.24"}}, "notes": ["Some of the clean face's values are from a cell of another width."], "doubts": ["The barrier to getting through the layer from the gas has no estimate here, and may be what limits this step."], "run_times": ["a search for a fragment's layers with the learned potential PET-MAD (196 atoms): 5,414 s on 16 vCPUs (AMD EPYC).", "anneals by molecular dynamics, and relaxations with a learned potential, and not DFT (148 atoms): 151 s on one shared H100.", "relaxations with a learned potential, and not DFT (148 atoms): 2 s on one shared H100.", "rev-vdW-DF2 relaxation of a slab in our DFT code, 4 runs (148 atoms): 280 to 813 s each on 16 vCPUs (AMD EPYC).", "rev-vdW-DF2 single point on a slab in our DFT code, with a search for lower electronic states, 4 runs (148 to 160 atoms): 108 to 1,848 s each on 16 vCPUs (AMD EPYC, Intel Xeon).", "a search for a fragment's poses with the learned potential PET-MAD (112 atoms): 608 s on 16 vCPUs (AMD EPYC).", "a search for a step's saddles with the learned potential PET-MAD, 2 runs (112 to 160 atoms): 1,105 to 1,280 s each on 16 vCPUs (AMD EPYC).", "a search for a fragment's poses among spectators with the learned potential PET-MAD (160 atoms): 765 s on 16 vCPUs (AMD EPYC).", "rev-vdW-DF2 search for a saddle and its ends in our DFT code, with the learned potential PET-MAD choosing the steps (160 atoms): 1,521 s on 16 vCPUs (AMD EPYC).", "r²SCAN+rVV10 single point on a slab in our DFT code, with a search for lower electronic states, 2 runs (148 to 160 atoms): 562 to 1,151 s each on 16 vCPUs (AMD EPYC, Intel Xeon).", "optB88-vdW single point on a slab in our DFT code, with a search for lower electronic states, 2 runs (148 to 160 atoms): 185 to 254 s each on 16 vCPUs (AMD EPYC, Intel Xeon).", "RPBE single point on a slab in our DFT code, with a search for lower electronic states, 2 runs (148 to 160 atoms): 149 to 151 s each on 16 vCPUs (AMD EPYC, Intel Xeon).", "rev-vdW-DF2 force constants of an adsorbate by finite differences in our DFT code, 2 runs (160 atoms): 1,801 to 2,554 s each on 16 vCPUs (AMD EPYC, Intel Xeon)."]}